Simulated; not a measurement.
{"formula": "Ca5Ga2Sn", "space_group": "I4/mcm", "property": "electric field gradients and quadrupole couplings", "method": {"name": "r²SCAN", "program": "dft", "known_error": "In our tests on 74 crystals, none a known magnet or with a U, 83 quadrupole couplings lay typically 10% from the measured ones, but small ones can be far off, and in four salts with nearly degenerate d orbitals Fe's Mössbauer splittings were mostly 1.6 to 3 times too large."}, "notes": ["The gradients are for atoms at rest. Vzz is the tensor's principal value of largest size. A coupling is the size of eQVzz/h, for the isotope's tabulated quadrupole moment Q (Stone, IAEA, INDC(NDS)-0833, 2021). A site's number counts its element's sites in the structure's order.", "Spin–orbit coupling is left out, which can move the gradients at and beside Sn. In our tests it moved some heavy elements' by next to nothing, and Bi's in Bi₂Se₃ by over half.", "The gradients are those of the magnetic state, whose order, uneven filling of the orbitals or slight distortion can give a site a gradient or an asymmetry that the structure's symmetry forbids. Where it makes a site's atoms differ, the largest is given. An NQR line leaves out the hyperfine field of that order, which would split it."], "caution": "Some of these results are doubtful; see the notes after them.", "structure": {"cell": {"a": 8.059, "c": 14.741}, "sites": [["Ca", "4c", 0, 0, 0], ["Ca", "16l", 0.1804, 0.6804, 0.1373], ["Ga", "8h", 0.3904, 0.8904, 0], ["Sn", "4a", 0, 0, 0.25]], "relaxed_in": "r²SCAN", "starting_structure": "a calculated one from the Alexandria database"}, "values": {"sites": {"Ca1": {"Vzz_1e21_V_per_m2": 2.03, "asymmetry": 0.0, "isotope": "43Ca", "quadrupole_coupling_size_MHz": 2.01, "highest_NQR_line_MHz": 0.43}, "Ca2": {"Vzz_1e21_V_per_m2": 1.53, "asymmetry": 0.68, "isotope": "43Ca", "quadrupole_coupling_size_MHz": 1.51, "highest_NQR_line_MHz": 0.307}, "Ga": {"Vzz_1e21_V_per_m2": -5.14, "asymmetry": 0.84, "Vzz_axis": "at right angles to c (towards a neighbouring Ga)", "isotope": "69Ga", "quadrupole_coupling_size_MHz": 21.2, "highest_NQR_line_MHz": 11.8}, "Sn": {"Vzz_1e21_V_per_m2": -1.52, "asymmetry": 0.0}}}, "ground_state": {"method": "r²SCAN", "program": "dft", "energy_above_hull_meV_per_atom": 1, "magnetic_order": "antiferromagnetic", "kind_of_order_is_decided_in_this_method": false}, "notes_on_the_results": {"notes": ["By Löwdin's projections, Ga's p orbital along the axis of Vzz holds 0.91 electrons, and the two across it 0.95 each on average. These counts move charge from anions to cations, so they compare only between sites with like neighbours, and to about 0.03 electron. In our tests an imbalance of under 0.2 electron followed the gradient poorly.", "At Ca1, Ca2 and Sn, a coarser mesh of k-points may change the gradient by up to a quarter, or by 0.04 × 10²¹ V/m² where it is small.", "Where the asymmetry is near 1, Vzz's sign and axis say little.", "The remaining notes are on the crystal's structure and ground state.", "The magnetic order is undecided, since the lowest states are too close to rank with confidence. Only some starts reach its moments, and DFT often gives such a metal moments that the real one lacks, so this one's may not be real."]}, "run_times": {"this_property": ["r²SCAN single point with electric field gradients, 2 runs (32 atoms, spin-polarised): 45 s (75 k-points) and 1.9 min (128 k-points) on 16 vCPUs (AMD EPYC).", "r²SCAN single point (32 atoms, 100 k-points, spin-polarised): 1.7 min on 16 vCPUs (AMD EPYC).", "Together these used 69 vCPU-minutes."]}}